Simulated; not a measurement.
{"formula": "Ni2ZrSi", "space_group": "P6_3/mmc", "property": "magnetocrystalline anisotropy and orbital moments", "method": {"name": "r²SCAN with spin–orbit coupling, in the projected form, by second variation, summed by tetrahedra", "program": "dft", "known_error": "On 20 ferromagnetic metals in our tests, given their measured structures and orders, it had the measured easy direction for 16 and the anisotropy constant within a factor of two for 10, but another order can reverse its sign. r²SCAN has no unique form for spins that can tilt. On 60 random magnets with small cells, in the DFT code but with smearing, older PAW data and coarser k-meshes, the spin–orbit part in its multicollinear form, which we trust less, differed from the projected form's by a median of 21%, and had the other sign for 6. In the projected form, second variation came within 10% of self-consistent runs for 56 of the 58 of those that had both."}, "notes": ["The anisotropy is for 0 K, and includes the dipolar energy. We haven't tested the orbital moments against measurements."], "caution": "The crystal's structure or ground state is in some doubt; see the notes after the results.", "structure": {"cell": {"a": 3.948, "c": 8.135}, "sites": [["Ni", "4f", "1/3", "2/3", 0.58], ["Zr", "2c", "1/3", "2/3", 0.25], ["Si", "2a", 0, 0, 0]], "relaxed_in": "r²SCAN", "starting_structure": "a calculated one from the Alexandria database"}, "values": {"anisotropy_constant_MJ_per_m3": -0.11, "anisotropy_energy_meV_per_magnetic_atom": -0.019, "easy_plane_at_right_angles_to": "c", "direction_is_clear_of_the_k_point_error": true, "spin_magnetisation_T": 0.06, "orbital_moments_μB": {"spins along c": {"Ni": 0.009, "Zr": 0.002}, "spins along a": {"Ni": 0.006, "Zr": 0.002}}}, "ground_state": {"method": "r²SCAN", "program": "dft", "energy_above_hull_meV_per_atom": 44, "magnetic_order": "ferromagnetic", "kind_of_order_is_decided_in_this_method": false}, "notes_on_the_results": {"notes": ["Spin–orbit coupling is added to the collinear state by second variation. In r²SCAN the spin moments within atomic spheres are Ni 0.13 μB.", "The spins lie in the plane at right angles to c. Along c they cost 0.0192 meV per magnetic atom more, so K = −0.112 MJ/m³, to within about 0.019 from the k-points and how they are summed.", "In meV per magnetic atom, the energy along a less that along c is made of −0.0126 from spin–orbit coupling in second variation with smearing, −0.0067 from removing the smearing and +0.0000 from the dipolar fields between the atoms (without a sample's shape). Half the change in each element's spin–orbit energy is Ni −0.0124, Zr +0.0010, Si +0.0000. That splits what two elements cause together equally between them, and would add up to the first part if second order were exact. The shares leave out what removing the smearing adds, so they are at best a rough guide to which element causes the anisotropy.", "Orbital moments are means over a site's atoms, projected on orthogonalised (Löwdin) atomic orbitals, in second variation, and positive where parallel to the atom's spin.", "The anisotropy field 2|K|/M would be 4.5 T, but no field, magnetic hardness or energy product is given as a value where μ₀M is under 0.2 T.", "The dipolar part is summed over the spin density of the run without spin–orbit coupling. It leaves out each atom's field on itself, taking an atom to be all the points that lie nearest to it.", "In its projected form, r²SCAN sees the spin density only along the direction that is being tested, so a tilt of the spins away from that direction has no exchange field.", "The finest k-mesh has 4,000 points. The directions' energies are summed on it by tetrahedra, which have no smearing but converge more slowly with the k-mesh. The density, the spin and orbital moments and the elements' shares have a Gaussian smearing of 0.1 eV. The PAW data and the cutoff, of 528 eV, are the defaults of the DFT code.", "The remaining notes are on the crystal's structure and ground state.", "The magnetic order is undecided, since the lowest states are too close to rank with confidence. DFT often gives a metal weak moments that the real one lacks, so this one's may not be real."]}, "run_times": {"this_property": ["r²SCAN single point (8 atoms, 500 k-points, spin-polarised): 14 s on 4 vCPUs (Intel Xeon).", "NumPy and SciPy, dipolar sum over the spin density: 3 s on 4 vCPUs (Intel Xeon).", "r²SCAN single point with force-theorem magnetic anisotropy, continued from the converged state (8 atoms, 500 k-points, 4,000-point k-mesh for the non-self-consistent bands, spin-polarised): 1.7 min on 4 vCPUs (Intel Xeon).", "Together these used 7.9 vCPU-minutes."]}}